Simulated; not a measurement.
{"series": "AlN with 8 Zn on cation sites and 8 Si on cation sites, in a cell of 48 formula units, as a film", "what_changes": "the strain", "about": "These values are gathered from the members' own records, and the series may have further members that aren't given here. A pair of members is compared in the methods that have both. The methods disagree on it if two put it in opposite orders, each by more than any stated margin, and it's otherwise too close to tell if one is within that margin. Signs are counted likewise. A percentage is null where the mean size is within the margin. Agreement between methods doesn't show that they're right.", "quantities": [{"quantity": "the wurtzite phase's gap, in eV", "methods_and_checks": ["DFT, from structures that the learned potential PET-MAD proposed. Each semilocal functional has its own relaxations, and any other method is a single point on those of r²SCAN+rVV10. A film is a bulk cell, strained from its own composition's stress-free wurtzite phase. The gap counts a defect's level. The nearest checks against measurements follow. The HSE06 gap, against AlScN, AlBN, AlYN and ZnMgO films: 12% off on 13 values (mark 10%); the changes are 39% off; 7 of 8 go the right way. This missed our marks."], "members": [{"member": "-3%", "r²SCAN+rVV10": 3.14, "r²SCAN": 3.15, "PBEsol": 2.54, "LDA": 2.77, "HSE06": 4.03}, {"member": "-2%", "r²SCAN+rVV10": 3.14, "r²SCAN": 3.15, "PBEsol": 2.54, "LDA": 2.79, "HSE06": 4.02}, {"member": "-1%", "r²SCAN+rVV10": 3.12, "r²SCAN": 3.13, "PBEsol": 2.53, "LDA": 2.78, "HSE06": 4.0}, {"member": "0%", "r²SCAN+rVV10": 3.09, "r²SCAN": 3.1, "PBEsol": 2.51, "LDA": 2.76, "HSE06": 3.97}, {"member": "1%", "r²SCAN+rVV10": 3.05, "r²SCAN": 3.06, "PBEsol": 2.48, "LDA": 2.72, "HSE06": 3.92}, {"member": "2%", "r²SCAN+rVV10": 3.0, "r²SCAN": 3.01, "PBEsol": 2.44, "LDA": 2.68, "HSE06": 3.86}, {"member": "3%", "r²SCAN+rVV10": 2.93, "r²SCAN": 2.94, "PBEsol": 2.38, "LDA": 2.61, "HSE06": 3.79}], "agreement": {"margin": 0.03, "all methods": {"on_each_member's_sign": {"agree": 7, "disagree": 0}, "on_each_pair's_order": {"agree": 14, "disagree": 0, "too_close_to_tell": 7}}, "r²SCAN against r²SCAN+rVV10": {"on_each_member's_sign": {"agree": 7, "disagree": 0}, "on_each_pair's_order": {"agree": 17, "disagree": 0, "too_close_to_tell": 4}, "mean_difference": 0.01, "mean_absolute_difference_as_percent_of_the_mean_size": 0.3, "mean_absolute_difference_in_changes_between_members_as_percent_of_their_mean_size": 0.0}, "PBEsol against r²SCAN+rVV10": {"on_each_member's_sign": {"agree": 7, "disagree": 0}, "on_each_pair's_order": {"agree": 14, "disagree": 0, "too_close_to_tell": 7}, "mean_difference": -0.579, "mean_absolute_difference_as_percent_of_the_mean_size": 18.9, "mean_absolute_difference_in_changes_between_members_as_percent_of_their_mean_size": 25.5}, "LDA against r²SCAN+rVV10": {"on_each_member's_sign": {"agree": 7, "disagree": 0}, "on_each_pair's_order": {"agree": 15, "disagree": 0, "too_close_to_tell": 6}, "mean_difference": -0.337, "mean_absolute_difference_as_percent_of_the_mean_size": 11.0, "mean_absolute_difference_in_changes_between_members_as_percent_of_their_mean_size": 22.4}, "HSE06 against r²SCAN+rVV10": {"on_each_member's_sign": {"agree": 7, "disagree": 0}, "on_each_pair's_order": {"agree": 17, "disagree": 0, "too_close_to_tell": 4}, "mean_difference": 0.874, "mean_absolute_difference_as_percent_of_the_mean_size": 28.5, "mean_absolute_difference_in_changes_between_members_as_percent_of_their_mean_size": 14.3}}}, {"quantity": "the barrier to uniform reversal by the layered hexagonal structure, in meV per formula unit", "methods_and_checks": ["DFT, from structures that the learned potential PET-MAD proposed. Each semilocal functional has its own relaxations, and any other method is a single point on those of r²SCAN+rVV10. A film is a bulk cell, strained from its own composition's stress-free wurtzite phase. A barrier is its top over the starting state, so it leaves out the larger climb from any lower structure on the way. Barriers have no measured values. The nearest checks against measurements follow, for r²SCAN+rVV10. The steepest slope of a uniform reversal's energy against its polarisation, in stress-free cells, against alloy films' coercive fields: 4.0 times as large on 9 values (mark 50%). This missed our marks. In clamped AlScN it's 6 times. Films switch by nuclei and moving walls. That slope's relative changes, against those of coercive fields: the changes are 39% off; 12 of 14 go the right way. This met our marks."], "members": [{"member": "-3%", "r²SCAN+rVV10": 689.5, "r²SCAN": 678.2, "PBEsol": 658.0, "LDA": 682.8, "HSE06": 687.3}, {"member": "-2%", "r²SCAN+rVV10": 633.4, "r²SCAN": 626.3, "PBEsol": 599.4, "LDA": 621.0, "HSE06": 632.7}, {"member": "-1%", "r²SCAN+rVV10": 573.3, "r²SCAN": 571.0, "PBEsol": 536.1, "LDA": 553.8, "HSE06": 573.3}, {"member": "0%", "r²SCAN+rVV10": 509.4, "r²SCAN": 511.0, "PBEsol": 470.0, "LDA": 483.9, "HSE06": 510.2}, {"member": "1%", "r²SCAN+rVV10": 445.1, "r²SCAN": 449.5, "PBEsol": 405.4, "LDA": 415.8, "HSE06": 446.5}, {"member": "2%", "r²SCAN+rVV10": 381.9, "r²SCAN": 388.3, "PBEsol": 343.2, "LDA": 350.4, "HSE06": 384.0}, {"member": "3%", "r²SCAN+rVV10": 320.5, "r²SCAN": 328.2, "PBEsol": 283.6, "LDA": 287.9, "HSE06": 323.2}], "agreement": {"margin": 2.0, "all methods": {"on_each_member's_sign": {"agree": 7, "disagree": 0}, "on_each_pair's_order": {"agree": 21, "disagree": 0}}, "r²SCAN against r²SCAN+rVV10": {"on_each_member's_sign": {"agree": 7, "disagree": 0}, "on_each_pair's_order": {"agree": 21, "disagree": 0}, "mean_difference": -0.0857, "mean_absolute_difference_as_percent_of_the_mean_size": 1.1, "mean_absolute_difference_in_changes_between_members_as_percent_of_their_mean_size": 5.2}, "PBEsol against r²SCAN+rVV10": {"on_each_member's_sign": {"agree": 7, "disagree": 0}, "on_each_pair's_order": {"agree": 21, "disagree": 0}, "mean_difference": -36.8, "mean_absolute_difference_as_percent_of_the_mean_size": 7.2, "mean_absolute_difference_in_changes_between_members_as_percent_of_their_mean_size": 2.1}, "LDA against r²SCAN+rVV10": {"on_each_member's_sign": {"agree": 7, "disagree": 0}, "on_each_pair's_order": {"agree": 21, "disagree": 0}, "mean_difference": -22.5, "mean_absolute_difference_as_percent_of_the_mean_size": 4.4, "mean_absolute_difference_in_changes_between_members_as_percent_of_their_mean_size": 7.2}, "HSE06 against r²SCAN+rVV10": {"on_each_member's_sign": {"agree": 7, "disagree": 0}, "on_each_pair's_order": {"agree": 21, "disagree": 0}, "mean_difference": 0.586, "mean_absolute_difference_as_percent_of_the_mean_size": 0.3, "mean_absolute_difference_in_changes_between_members_as_percent_of_their_mean_size": 1.2}}}, {"quantity": "the barrier on the lowest free path found, in meV per formula unit", "methods_and_checks": ["DFT, from structures that the learned potential PET-MAD proposed. Each semilocal functional has its own relaxations, and any other method is a single point on those of r²SCAN+rVV10. A film is a bulk cell, strained from its own composition's stress-free wurtzite phase. A barrier is its top over the starting state, so it leaves out the larger climb from any lower structure on the way. On a free path the rows of atoms needn't reverse in step, so its barrier depends on the cell's size. The main method is r²SCAN+rVV10. The other methods have only the saddle that is highest in the main one. Barriers have no measured values. The nearest checks against measurements follow, for r²SCAN+rVV10. The steepest slope of a uniform reversal's energy against its polarisation, in stress-free cells, against alloy films' coercive fields: 4.0 times as large on 9 values (mark 50%). This missed our marks. In clamped AlScN it's 6 times. Films switch by nuclei and moving walls. That slope's relative changes, against those of coercive fields: the changes are 39% off; 12 of 14 go the right way. This met our marks."], "members": [{"member": "-3%", "r²SCAN+rVV10": 99.2, "r²SCAN": 93.9, "PBEsol": 98.0, "LDA": 103.5, "HSE06": 94.0}, {"member": "-2%", "r²SCAN+rVV10": 97.4, "r²SCAN": 92.9, "PBEsol": 94.8, "LDA": 99.3, "HSE06": 93.9}, {"member": "-1%", "r²SCAN+rVV10": 94.9, "r²SCAN": 90.7, "PBEsol": 92.1, "LDA": 96.3, "HSE06": 91.7}, {"member": "0%", "r²SCAN+rVV10": 93.0, "r²SCAN": 89.6, "PBEsol": 90.6, "LDA": 94.0, "HSE06": 90.6}, {"member": "1%", "r²SCAN+rVV10": 91.0, "r²SCAN": 87.9, "PBEsol": 88.1, "LDA": 91.3, "HSE06": 88.9}, {"member": "2%", "r²SCAN+rVV10": 88.7, "r²SCAN": 86.0, "PBEsol": 85.5, "LDA": 88.4, "HSE06": 86.9}, {"member": "3%", "r²SCAN+rVV10": 83.6, "r²SCAN": 81.1, "PBEsol": 75.4, "LDA": 78.0, "HSE06": 81.4}], "agreement": {"margin": 2.0, "all methods": {"on_each_member's_sign": {"agree": 7, "disagree": 0}, "on_each_pair's_order": {"agree": 17, "disagree": 0, "too_close_to_tell": 4}}, "r²SCAN against r²SCAN+rVV10": {"on_each_member's_sign": {"agree": 7, "disagree": 0}, "on_each_pair's_order": {"agree": 17, "disagree": 0, "too_close_to_tell": 4}, "mean_difference": -3.67, "mean_absolute_difference_as_percent_of_the_mean_size": 4.0, "mean_absolute_difference_in_changes_between_members_as_percent_of_their_mean_size": 19.2}, "PBEsol against r²SCAN+rVV10": {"on_each_member's_sign": {"agree": 7, "disagree": 0}, "on_each_pair's_order": {"agree": 18, "disagree": 0, "too_close_to_tell": 3}, "mean_difference": -3.33, "mean_absolute_difference_as_percent_of_the_mean_size": 3.6, "mean_absolute_difference_in_changes_between_members_as_percent_of_their_mean_size": 33.6}, "LDA against r²SCAN+rVV10": {"on_each_member's_sign": {"agree": 7, "disagree": 0}, "on_each_pair's_order": {"agree": 18, "disagree": 0, "too_close_to_tell": 3}, "mean_difference": 0.429, "mean_absolute_difference_as_percent_of_the_mean_size": 2.3, "mean_absolute_difference_in_changes_between_members_as_percent_of_their_mean_size": 51.7}, "HSE06 against r²SCAN+rVV10": {"on_each_member's_sign": {"agree": 7, "disagree": 0}, "on_each_pair's_order": {"agree": 17, "disagree": 0, "too_close_to_tell": 4}, "mean_difference": -2.91, "mean_absolute_difference_as_percent_of_the_mean_size": 3.1, "mean_absolute_difference_in_changes_between_members_as_percent_of_their_mean_size": 20.6}}}, {"quantity": "the polarisation that reverses by the layered hexagonal structure, in μC/cm²", "methods_and_checks": ["DFT, from structures that the learned potential PET-MAD proposed. Each semilocal functional has its own relaxations, and any other method is a single point on those of r²SCAN+rVV10. A film is a bulk cell, strained from its own composition's stress-free wurtzite phase. The nearest checks against measurements follow, for r²SCAN+rVV10. The polarisation, against the remanent one of AlScN, AlBN, AlYN, AlGdN, GaScN and ZnMgO films: 7% off on 15 values (mark 10%); the changes are 37% off; 6 of 6 go the right way. This met our marks."], "members": [{"member": "-3%", "r²SCAN+rVV10": 152.4, "r²SCAN": 151.7, "PBEsol": 151.9, "LDA": 154.8}, {"member": "-2%", "r²SCAN+rVV10": 147.4, "r²SCAN": 146.9, "PBEsol": 146.9, "LDA": 149.6}, {"member": "-1%", "r²SCAN+rVV10": 142.7, "r²SCAN": 142.2, "PBEsol": 142.0, "LDA": 144.6}, {"member": "0%", "r²SCAN+rVV10": 138.2, "r²SCAN": 137.7, "PBEsol": 137.4, "LDA": 139.8}, {"member": "1%", "r²SCAN+rVV10": 133.8, "r²SCAN": 133.5, "PBEsol": 132.8, "LDA": 135.1}, {"member": "2%", "r²SCAN+rVV10": 129.5, "r²SCAN": 129.3, "PBEsol": 128.4, "LDA": 130.5}, {"member": "3%", "r²SCAN+rVV10": 125.3, "r²SCAN": 125.2, "PBEsol": 124.0, "LDA": 126.0}], "agreement": {"margin": 0.3, "all methods": {"on_each_member's_sign": {"agree": 7, "disagree": 0}, "on_each_pair's_order": {"agree": 21, "disagree": 0}}, "r²SCAN against r²SCAN+rVV10": {"on_each_member's_sign": {"agree": 7, "disagree": 0}, "on_each_pair's_order": {"agree": 21, "disagree": 0}, "mean_difference": -0.4, "mean_absolute_difference_as_percent_of_the_mean_size": 0.3, "mean_absolute_difference_in_changes_between_members_as_percent_of_their_mean_size": 2.1}, "PBEsol against r²SCAN+rVV10": {"on_each_member's_sign": {"agree": 7, "disagree": 0}, "on_each_pair's_order": {"agree": 21, "disagree": 0}, "mean_difference": -0.843, "mean_absolute_difference_as_percent_of_the_mean_size": 0.6, "mean_absolute_difference_in_changes_between_members_as_percent_of_their_mean_size": 3.1}, "LDA against r²SCAN+rVV10": {"on_each_member's_sign": {"agree": 7, "disagree": 0}, "on_each_pair's_order": {"agree": 21, "disagree": 0}, "mean_difference": 1.59, "mean_absolute_difference_as_percent_of_the_mean_size": 1.1, "mean_absolute_difference_in_changes_between_members_as_percent_of_their_mean_size": 6.4}}}]}